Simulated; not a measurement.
{"formula": "Mg2C3", "space_group": "Pnnm", "property": "band gap under pressure", "method": {"name": "r²SCAN, from cells of slightly less and more volume with the shape and atoms relaxed, at 0 K", "program": "dft", "known_error": "In our tests of r²SCAN on nine mostly stiff crystals without moments, the gap's dE/d ln V was on average 1.0 eV from the measured one and its dE/dP 7 meV per GPa, though a soft crystal's error per GPa can be many times that."}, "notes": ["The remaining notes are on the crystal's structure and ground state.", "The gap in r²SCAN is typically 20 to 30% too narrow, by our tests."], "caution": "Some of these results are doubtful; see the notes after them.", "structure": {"cell": {"a": 5.263, "b": 6.401, "c": 3.718}, "sites": [["Mg", "4g", 0.3917, 0.209, 0], ["C", "2a", 0, 0, 0], ["C", "4g", 0.207, 0.8827, 0]], "relaxed_in": "r²SCAN", "starting_structure": "a calculated one from the Materials Project"}, "values": {"gap_slope_with_pressure_meV_per_GPa": -8.1, "gap_slope_with_log_volume_eV": 0.76, "least_direct_gap_slope_with_log_volume_eV": -0.07, "hydrostatic_bulk_modulus_GPa": 94.4}, "measured": ["Measured on Mg2C3 (β, monoclinic, C2/m): bulk modulus 103 GPa.", "Measured on Mg2C3 (C2/m): bulk modulus 103 GPa (powder, X-ray diffraction in a diamond anvil cell)."], "ground_state": {"method": "r²SCAN", "program": "dft", "energy_above_hull_meV_per_atom": 59, "band_gap_eV": 1.98, "magnetic_order": "none"}, "notes_on_the_results": {"notes": ["With 2% less and more volume (steps of 0.02 in ln V), and the shape and atoms relaxed, the pressure changes by +1.96 and −1.81 GPa, which is a bulk modulus of 94.4 GPa. Each 1% of volume changes a by 0.19%, b by 0.36% and c by 0.45%.", "The r²SCAN gap changes by −17 meV when squeezed and by +14 meV when stretched, so dE/d ln V is 0.76 eV and dE/dP is −8.1 meV per GPa.", "The least direct gap changes by 0 meV when squeezed and by −3 meV when stretched, so its dE/d ln V is −0.07 eV and its dE/dP is 0.8 meV per GPa. The two sides differ, so that slope is rough.", "A slope of under 1 eV in the volume is within the method's error, so even its sign is unsure."]}, "run_times": {"this_property": ["r²SCAN relaxation in a fixed cell, 6 runs (10 atoms, 280 k-points): from 3 s (1 step) to 8 s (6 steps) on 16 vCPUs, summing to 40 s.", "r²SCAN single point with band energies, 3 runs (10 atoms, 72 k-points, bands at 57 k-points): 11 s each on 4 vCPUs (Intel Xeon), summing to 33 s.", "Together these used 13 vCPU-minutes."]}}